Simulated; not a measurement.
{"formula": "CsHg3Br7", "space_group": "C2/m", "property": "refractive index and optical absorption", "method": {"name": "r²SCAN+rVV10 by independent particles, moved to HSE06's gap, without excitons, local fields, phonons or spin–orbit coupling", "program": "dft", "known_error": "In our tests on 54 crystals with direct gaps over 1.2 eV, it missed the refractive index measured below the gap by 3% on average, while Abbe numbers were about a quarter too high, and absorption near the edge was often only half the measured."}, "notes": ["If p, d or f levels of Hg form a band edge, spin–orbit coupling mixes them, which can brighten a weak or forbidden transition, though not one that parity forbids, and can shrink the spread between polarisations.", "The onsets share the error of HSE06's gap. In our tests on 150 semiconductors to which it gave 1 to 4 eV, HSE06 missed the measured gap by 0.3 eV on average, and was up to about 1 eV too narrow in ionic ones.", "The remaining notes are on the crystal's structure and ground state.", "The gap of a halide in r²SCAN+rVV10 is typically 25 to 35% too narrow, by our tests."], "caution": "Some of these results are doubtful; see the notes after them.", "values": {"refractive_index_at_long_wavelengths": 2.06, "electronic_permittivity": 4.26, "refractive_index_at_589_nm": 2.16, "refractive_index_at_589_nm_by_polarisation": {"at 41° from a": 1.93, "along b": 2.12, "at 38° from c": 2.41}, "birefringence_at_long_wavelengths": 0.403, "birefringence_at_589_nm": 0.474, "abbe_number": 13, "onset_of_direct_absorption_at_1_per_μm_eV": 2.95, "onset_above_band_gap_eV": 0.21, "onset_of_direct_absorption_at_10_per_μm_eV": 3.7, "direct_absorption_at_589_nm_per_μm": 0, "efficiency_of_an_ideal_solar_cell_0.5_μm_thick_by_direct_absorption_percent": 4.7}, "structure": {"cell": {"a": 9.258, "b": 11.237, "c": 6.863, "beta": 93.03}, "sites": [["Cs", "2a", 0, 0, 0], ["Hg", "2b", 0, 0.5, 0], ["Hg", "4h", 0, 0.2658, 0.5], ["Br", "2c", 0, 0, 0.5], ["Br", "4i", 0.3462, 0, 0.2839], ["Br", "8j", 0.1667, 0.2885, 0.2261]], "relaxed_in": "r²SCAN+rVV10", "starting_structure": "a calculated one from the Alexandria database"}, "ground_state": {"method": "r²SCAN+rVV10", "program": "dft", "energy_above_hull_meV_per_atom": 23, "magnetic_order": "none"}, "notes_on_the_results": {"notes": ["Every transition is moved up by 0.72 eV, which makes the least direct gap 2.86 eV, as in HSE06. The band gap in HSE06 is 2.74 eV, and without phonons nothing is absorbed between the two.", "The transition across r²SCAN+rVV10's least direct gap, at Γ, is weak: its Kane energy 2|p|²/m is 0.77 eV, as a mean over polarisations. That is summed over the 2 transitions within about 0.03 eV of the lowest. The first transition at that point whose mean Kane energy is 1 eV or more lies 0.41 eV higher.", "Some polarisation reaches 1 per μm at 2.87 eV, and at 3.16 eV all of them do, a spread of 0.30 eV. The first polarisation lies at 24° from a and the last at 31° from c, 87° apart.", "Up to 10 eV, the mean ε₂, smoothed by 0.1 eV, has peaks of 3.8 at 4.3 eV, 4.2 at 5.8 eV and 5.9 at 6.6 eV.", "Sunlight (AM1.5G) offers 3.6 mA/cm² above the band gap of 2.74 eV, of which a film 500 nm thick on a mirror, with no reflection at its front, absorbs 2.1 by direct transitions. With only the radiative loss of a perfect absorber with that gap, a film's efficiency would be 4.7%.", "Spin–orbit coupling, which is left out, narrows the least direct gap by 0.07 eV, and may move the onsets by as much.", "The remaining notes are on the crystal's structure and ground state.", "The crystal's relaxation moved far from the starting structure.", "The crystal's strongest bonds, judged by their lengths, formed layers before its relaxation, and now form a three-dimensional network."]}, "run_times": {"this_property": ["HSE06 single point with band energies (11 atoms, 24 k-points, bands at 4 k-points): 21 s on 16 vCPUs (Intel Xeon).", "r²SCAN+rVV10 single point with independent-particle optics (11 atoms, 48 k-points, 24-point k-mesh for the optics, 121 bands, k·p interpolation between the k-points): 2.2 min on 4 vCPUs (Intel Xeon).", "r²SCAN+rVV10 single point with independent-particle optics (11 atoms, 48 k-points, 1 k-point for the optics, 22 empty bands): 59 s on 4 vCPUs (Intel Xeon).", "Together these used 18 vCPU-minutes."]}}